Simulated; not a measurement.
{"formula": "Y6GaTe3Se2", "space_group": "C2/m", "property": "electric field gradients and quadrupole couplings", "method": {"name": "r²SCAN+rVV10", "program": "dft", "known_error": "In our tests on 74 crystals, 83 quadrupole couplings of various elements lay typically 10% from the measured ones, and within 25% four times in five, though small ones can be far off."}, "notes": ["Spin–orbit coupling is left out, which can move the gradients at and beside Te. In our tests it moved some heavy elements' by next to nothing, and Bi's in Bi₂Se₃ by over half."], "caution": "Some of these results are doubtful; see the notes after them.", "values": {"sites": null}, "structure": {"cell": {"a": 7.266, "b": 12.574, "c": 7.432, "beta": 108.93}, "sites": [["Y", "4i", 0.2488, 0, 0.7771], ["Y", "8j", 0.2353, 0.1619, 0.2208], ["Ga", "2a", 0, 0, 0], ["Te", "2d", 0, 0.5, 0.5], ["Te", "4h", 0, 0.1701, 0.5], ["Se", "4g", 0, 0.3341, 0]], "relaxed_in": "r²SCAN+rVV10", "starting_structure": "a calculated one from the Alexandria database"}, "ground_state": {"method": "r²SCAN+rVV10", "program": "dft", "energy_above_hull_meV_per_atom": 0, "magnetic_order": "none"}, "notes_on_the_results": {"notes": ["The gradients are for atoms at rest. Vzz is the tensor's principal value of largest size, in 10²¹ V/m², and η its asymmetry. C_Q is the size of eQVzz/h, for ⁶⁹Ga, which has spin 3/2 and Q = +171 mb (Stone, IAEA, INDC(NDS)-0833, 2021). A site's number counts its element's sites in the structure's order. None is given as a value, since a gradient at Ga didn't settle.", "The gradient at Ga didn't settle, since its Vzz of about −0.22 changes by 0.08 on a coarser mesh of k-points.", "Vzz at other sites: Y1 −4.58, Y2 −4.71, Te1 +5.94, Te2 +4.07, Se −0.25.", "At another element's site that isn't called unsure, a coarser mesh of k-points may change the gradient by up to a quarter, or by 0.04 × 10²¹ V/m² where it is small."]}, "run_times": {"this_property": ["r²SCAN+rVV10 single point with electric field gradients, 2 runs (12 atoms): 21 s (288 k-points) and 32 s (648 k-points) on 16 vCPUs (AMD EPYC)."]}}